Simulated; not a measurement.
{"formula": "Cs3AlGe2O7", "space_group": "C2/c", "property": "phonon spectrum", "method": {"name": "harmonic phonons by finite displacements in r²SCAN", "program": "The DFT code for the forces and phonopy 4.13 for the interpolation, with our own scripts for the force constants and sums", "known_error": "In our tests of r²SCAN on insulators without moments, the highest optical frequency at Γ, without any longitudinal shift, was typically 1.3% from the measured one (91 crystals) and the entropy at 298 K 1.2% (62), with nine in ten within about 6 and 4%, but one soft polar mode was 30% too low."}, "notes": ["The force constants are from frozen waves at 6 distinct wavevectors, on a superlattice that is at least 15 Å across.", "The LO–TO splitting is from Born charges and ε∞ found by perturbation theory with r²SCAN.", "The optical frequencies at Γ are without the shift of the longitudinal modes.", "The sums over the modes are given whether or not the crystal survives to each temperature, and leave out anharmonicity and thermal expansion.", "An instability between the calculated wavevectors could be missed, as could a weak one to a uniform strain.", "The Debye temperature is that of a Debye spectrum with the same mean frequency, and can lie far from the usual one, which rests on the sound waves.", "The dispersion's lines are in the reciprocal axes of the conventional cell, and run from Γ up to the wave that doubles the primitive cell. A point with * is interpolated, which is least sure for the lowest branches, and can make a real mode imaginary. At ζ = 0 the longitudinal modes have their shift for that direction.", "Wavevectors q are in the reciprocal axes of the conventional cell. After ≡ comes the shortest equivalent one.", "The remaining notes are on the crystal's structure and ground state.", "The gap in r²SCAN is typically 20 to 30% too narrow, by our tests."], "structure": {"cell": {"a": 9.684, "b": 17.272, "c": 7.657, "beta": 126.72}, "sites": [["Cs", "4e", 0, 0.0125, 0.25], ["Cs", "8f", 0.2112, 0.1956, 0.7307], ["Al", "4e", 0, 0.4415, 0.25], ["Ge", "8f", 0.1618, 0.4009, 0.7388], ["O", "4e", 0, 0.6444, 0.25], ["O", "8f", 0.1005, 0.3788, 0.476], ["O", "8f", 0.1403, 0.1361, 0.0607], ["O", "8f", 0.158, 0.4979, 0.2661]], "relaxed_in": "r²SCAN", "starting_structure": "a measured one from the Crystallography Open Database"}, "values": {"has_imaginary_modes": false, "highest_frequency_cm-1": 911, "optical_frequencies_at_gamma_cm-1": [36, 45, 46, 46, 49, 50, 55, 60, 62, 62, 64, 67, 67, 69, 77, 80, 85, 87, 90, 99, 100, 107, 109, 133, 134, 152, 160, 184, 185, 196, 196, 198, 202, 214, 227, 230, 247, 260, 268, 277, 288, 292, 298, 305, 308, 320, 326, 327, 352, 379, 417, 486, 491, 498, 502, 546, 553, 579, 597, 607, 631, 746, 747, 790, 795, 800, 810, 814, 816, 817, 863, 863, 870, 873, 879], "highest_longitudinal_frequency_at_gamma_cm-1": 911, "frequencies_at_zone_boundary_cm-1": {"q = (1, 0, 0) ≡ (0, 1, 0)": [17, 22, 38, 39, 41, 48, 54, 54, 54, 60, 61, 62, 62, 67, 69, 70, 70, 71, 75, 84, 87, 88, 98, 103, 109, 119, 133, 134, 147, 160, 183, 185, 194, 196, 198, 204, 215, 225, 237, 252, 261, 270, 273, 288, 293, 305, 305, 309, 320, 327, 329, 357, 378, 416, 486, 491, 500, 528, 547, 554, 586, 595, 604, 632, 746, 747, 791, 793, 809, 811, 815, 817, 818, 862, 864, 871, 874, 911], "q = (1/2, 1/2, 1/2)": [30, 39, 44, 45, 49, 51, 52, 53, 58, 58, 59, 62, 63, 65, 71, 71, 73, 76, 83, 85, 91, 97, 100, 100, 106, 107, 128, 130, 154, 155, 176, 180, 186, 186, 211, 212, 218, 219, 232, 236, 266, 270, 278, 283, 289, 294, 319, 319, 330, 330, 351, 354, 396, 398, 488, 488, 500, 503, 554, 555, 582, 583, 620, 624, 758, 763, 795, 796, 798, 807, 816, 816, 855, 856, 866, 868, 878, 880], "q = (1/2, 1/2, 0)": [31, 38, 40, 43, 44, 49, 52, 52, 56, 58, 59, 63, 63, 63, 67, 67, 73, 80, 81, 88, 90, 91, 91, 96, 102, 111, 131, 136, 154, 158, 184, 185, 188, 197, 198, 203, 215, 227, 235, 242, 260, 279, 285, 292, 293, 298, 299, 305, 320, 332, 340, 357, 373, 420, 486, 488, 494, 509, 546, 555, 579, 607, 615, 625, 748, 750, 796, 803, 807, 811, 815, 818, 823, 863, 865, 873, 879, 894], "q = (0, 0, 1/2)": [36, 36, 43, 43, 48, 48, 52, 52, 56, 56, 58, 58, 63, 63, 65, 65, 71, 71, 88, 88, 94, 94, 99, 99, 107, 107, 130, 130, 158, 158, 177, 177, 188, 188, 211, 211, 219, 219, 234, 234, 271, 271, 282, 282, 292, 292, 311, 311, 325, 325, 348, 348, 401, 401, 488, 488, 498, 498, 555, 555, 584, 584, 623, 623, 759, 759, 793, 793, 803, 803, 817, 817, 855, 855, 868, 868, 880, 880], "q = (1, 0, 1/2) ≡ (0, 1, 1/2)": [39, 39, 47, 47, 49, 49, 54, 54, 58, 58, 60, 60, 62, 62, 66, 66, 74, 74, 85, 85, 94, 94, 99, 99, 107, 107, 129, 129, 155, 155, 177, 177, 186, 186, 211, 211, 222, 222, 237, 237, 269, 269, 286, 286, 287, 287, 310, 310, 323, 323, 351, 351, 400, 400, 488, 488, 502, 502, 556, 556, 585, 585, 618, 618, 759, 759, 793, 793, 804, 804, 817, 817, 851, 851, 872, 872, 880, 880]}, "dispersion_cm-1": {"(ζ, 0, 0)": {"ζ = 0": [0, 0, 0, 36, 45, 46, 46, 49, 50, 55, 60, 62, 62, 66, 67, 67, 69, 77, 80, 85, 87, 91, 100, 107, 109, 127, 133, 134, 152, 160, 184, 185, 196, 196, 198, 202, 214, 227, 230, 247, 260, 273, 277, 292, 292, 298, 305, 308, 320, 326, 344, 352, 379, 417, 486, 491, 498, 502, 546, 555, 579, 607, 614, 631, 746, 751, 790, 800, 810, 814, 816, 817, 825, 863, 863, 870, 879, 898], "ζ = 1/2*": [36, 39, 39, 42, 47, 48, 50, 53, 54, 58, 59, 60, 63, 64, 66, 67, 74, 78, 81, 89, 91, 92, 92, 96, 103, 111, 131, 136, 154, 158, 184, 184, 188, 198, 198, 203, 215, 227, 234, 243, 260, 279, 286, 292, 293, 298, 300, 305, 320, 332, 341, 357, 373, 420, 485, 488, 494, 509, 546, 555, 579, 607, 614, 625, 748, 750, 796, 803, 806, 811, 815, 818, 824, 863, 865, 871, 886, 889], "ζ = 1": [17, 22, 38, 39, 41, 48, 54, 54, 54, 60, 61, 62, 62, 67, 69, 70, 70, 71, 75, 84, 87, 88, 98, 103, 109, 119, 133, 134, 147, 160, 183, 185, 194, 196, 198, 204, 215, 225, 237, 252, 261, 270, 273, 288, 293, 305, 305, 309, 320, 327, 329, 357, 378, 416, 486, 491, 500, 528, 547, 554, 586, 595, 604, 632, 746, 747, 791, 793, 809, 811, 815, 817, 818, 862, 864, 871, 874, 911]}, "(0, ζ, 0)": {"ζ = 0": [0, 0, 0, 36, 45, 46, 46, 49, 50, 55, 60, 62, 64, 64, 67, 67, 69, 77, 80, 85, 90, 99, 100, 107, 109, 110, 134, 134, 152, 160, 184, 185, 196, 197, 198, 206, 213, 227, 242, 247, 263, 268, 277, 288, 292, 298, 305, 308, 320, 326, 327, 352, 380, 417, 486, 491, 498, 531, 546, 553, 586, 597, 607, 631, 746, 747, 790, 795, 810, 810, 814, 816, 817, 863, 863, 870, 873, 911], "ζ = 1/2*": [11, 14, 30, 42, 42, 43, 50, 51, 54, 55, 58, 60, 63, 68, 69, 69, 71, 75, 77, 84, 89, 97, 98, 102, 109, 116, 133, 134, 150, 160, 183, 185, 196, 196, 198, 205, 214, 226, 239, 250, 262, 268, 276, 288, 292, 302, 305, 308, 320, 326, 328, 354, 379, 417, 486, 491, 499, 530, 546, 554, 586, 596, 605, 632, 746, 747, 790, 794, 810, 810, 814, 817, 817, 863, 864, 870, 874, 911], "ζ = 1": [17, 22, 38, 39, 41, 48, 54, 54, 54, 60, 61, 62, 62, 67, 69, 70, 70, 71, 75, 84, 87, 88, 98, 103, 109, 119, 133, 134, 147, 160, 183, 185, 194, 196, 198, 204, 215, 225, 237, 252, 261, 270, 273, 288, 293, 305, 305, 309, 320, 327, 329, 357, 378, 416, 486, 491, 500, 528, 547, 554, 586, 595, 604, 632, 746, 747, 791, 793, 809, 811, 815, 817, 818, 862, 864, 871, 874, 911]}, "(0, 0, ζ)": {"ζ = 0": [0, 0, 0, 36, 45, 46, 46, 49, 50, 55, 60, 62, 62, 65, 67, 67, 77, 78, 80, 85, 87, 93, 100, 107, 109, 112, 133, 134, 152, 160, 184, 185, 196, 196, 198, 202, 214, 228, 230, 247, 260, 268, 277, 292, 295, 298, 305, 308, 320, 326, 348, 370, 379, 417, 486, 491, 498, 502, 546, 553, 579, 599, 607, 631, 746, 751, 790, 800, 808, 814, 816, 817, 845, 863, 863, 870, 879, 891], "ζ = 1/4*": [24, 28, 45, 46, 46, 46, 50, 52, 52, 56, 59, 60, 61, 64, 66, 68, 72, 74, 84, 88, 90, 95, 98, 98, 104, 107, 136, 140, 152, 166, 168, 180, 190, 191, 203, 208, 218, 226, 231, 243, 264, 274, 280, 286, 294, 295, 307, 308, 322, 324, 345, 367, 382, 414, 487, 490, 498, 500, 549, 555, 579, 596, 613, 628, 751, 755, 794, 798, 801, 812, 817, 817, 847, 863, 865, 868, 878, 887], "ζ = 1/2": [36, 36, 43, 43, 48, 48, 52, 52, 56, 56, 58, 58, 63, 63, 65, 65, 71, 71, 88, 88, 94, 94, 99, 99, 107, 107, 130, 130, 158, 158, 177, 177, 188, 188, 211, 211, 219, 219, 234, 234, 271, 271, 282, 282, 292, 292, 311, 311, 325, 325, 348, 348, 401, 401, 488, 488, 498, 498, 555, 555, 584, 584, 623, 623, 759, 759, 793, 793, 803, 803, 817, 817, 855, 855, 868, 868, 880, 880]}}, "density_of_states": {"bin_width_cm-1": 50, "percent_of_modes": [7, 23, 6, 8, 7, 8, 7, 3, 1, 4, 2, 4, 3, 0, 1, 4, 6, 6, 0]}, "mean_frequency_cm-1": 332, "mean_frequency_by_element_cm-1": {"Cs": 62, "Al": 479, "Ge": 295, "O": 438}, "debye_temperature_of_the_mean_frequency_K": 637, "widest_gap_cm-1": 113, "branch_groups": [{"branches": 40, "range_cm-1": [0, 252], "kinetic_energy_percent": {"Cs": 45, "O": 35, "Ge": 17}}, {"branches": 14, "range_cm-1": [260, 420], "kinetic_energy_percent": {"O": 73, "Ge": 17, "Al": 10}}, {"branches": 4, "range_cm-1": [485, 531], "kinetic_energy_percent": {"O": 81, "Ge": 18}}, {"branches": 2, "range_cm-1": [546, 558], "kinetic_energy_percent": {"O": 45, "Al": 37, "Ge": 18}}, {"branches": 4, "range_cm-1": [578, 633], "kinetic_energy_percent": {"O": 47, "Al": 39, "Ge": 14}}, {"branches": 2, "range_cm-1": [746, 778], "kinetic_energy_percent": {"O": 87}}, {"branches": 12, "range_cm-1": [790, 911], "kinetic_energy_percent": {"O": 84}}], "zero_point_energy_meV_per_atom": 61.8, "vibrational_free_energy_meV_per_atom": {"50 K": 61, "100 K": 57, "200 K": 40, "298 K": 16, "600 K": -96, "1000 K": -300}, "vibrational_entropy_J_per_K_mol_atoms": {"50 K": 4.7, "100 K": 11.0, "200 K": 20.5, "298 K": 27.6, "600 K": 42.6, "1000 K": 54.7}, "isochoric_heat_capacity_J_per_K_mol_atoms": {"50 K": 6.8, "100 K": 11.3, "200 K": 16.3, "298 K": 19.3, "600 K": 23.0, "1000 K": 24.2}, "isochoric_specific_heat_at_298_K_J_per_g_K": 0.368, "mean_on_site_force_constant_N_per_m": {"Cs": 34, "Al": 455, "Ge": 595, "O": 252}, "rms_displacement_along_one_axis_at_298_K_Å": {"Cs": 0.143, "Al": 0.101, "Ge": 0.1, "O": 0.131}, "rms_displacement_along_one_axis_at_0_K_Å": {"Cs": 0.048, "Al": 0.047, "Ge": 0.039, "O": 0.065}, "rms_displacement_by_axis_at_298_K_Å": {"Cs": {"a": 0.14, "b": 0.148, "c": 0.147}, "Al": {"a": 0.108, "b": 0.099, "c": 0.094}, "Ge": {"a": 0.1, "b": 0.106, "c": 0.095}, "O": {"a": 0.133, "b": 0.126, "c": 0.133}}}, "ground_state": {"method": "r²SCAN", "program": "dft", "energy_above_hull_meV_per_atom": 0, "magnetic_order": "none"}, "notes_on_the_results": {"notes": ["The zone's boundary is listed only where a wave doubles the cell. The softest mode there has 54% of its kinetic energy on Cs, 24% on Ge and 18% on O, and moves the atoms mostly along a."]}, "run_times": {"this_property": ["r²SCAN single point (26 atoms, 32 k-points): 30 s on 4 vCPUs (AMD EPYC).", "r²SCAN single point, 181 runs: from 10 s (26 atoms, 32 k-points) to 36 s (52 atoms, 16 k-points) on 16 vCPUs (AMD EPYC), summing to 68 min.", "r²SCAN DFPT permittivity and Born charges with their ground state (26 atoms, 3×3×3 k-mesh, further k-points of its own for the field's response): 22 s on 16 vCPUs (AMD EPYC).", "phonopy, phonon spectrum and thermal properties from given force constants (26 atoms): 10 s on 4 vCPUs (AMD EPYC).", "phonopy, phonon density of states from given force constants (26 atoms): 5 s on 4 vCPUs (AMD EPYC).", "phonopy, phonon dispersion from given force constants (26 atoms): 2 s on 4 vCPUs (AMD EPYC).", "Together these used 18 vCPU-hours."]}}